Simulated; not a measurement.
{"formula": "SrY2O4", "space_group": "Pnma", "property": "refractive index and optical absorption", "method": {"name": "r²SCAN by independent particles, moved to HSE06's gap, without excitons, local fields, phonons or spin–orbit coupling", "program": "dft", "known_error": "In our tests on 54 crystals with direct gaps over 1.2 eV, it missed the refractive index measured below the gap by 3% on average, while Abbe numbers were about a quarter too high, and absorption near the edge was often only half the measured."}, "notes": ["The remaining notes are on the crystal's structure and ground state.", "The gap in r²SCAN is typically 20 to 30% too narrow, by our tests."], "structure": {"cell": {"a": 10.073, "b": 3.409, "c": 11.921}, "sites": [["Sr", "4c", 0.2472, 0.25, 0.1496], ["Y", "4c", 0.0769, 0.25, 0.3879], ["Y", "4c", 0.0771, 0.25, 0.8895], ["O", "4c", 0.075, 0.25, 0.5774], ["O", "4c", 0.2886, 0.25, 0.825], ["O", "4c", 0.3743, 0.25, 0.5199], ["O", "4c", 0.4855, 0.25, 0.2839]], "relaxed_in": "r²SCAN", "starting_structure": "a measured one from the Crystallography Open Database"}, "values": {"refractive_index_at_long_wavelengths": 1.91, "electronic_permittivity": 3.63, "refractive_index_at_589_nm": 1.94, "refractive_index_at_589_nm_by_polarisation": {"along a": 1.92, "along b": 1.95, "along c": 1.94}, "birefringence_at_long_wavelengths": 0.034, "birefringence_at_589_nm": 0.036, "abbe_number": 45, "onset_of_direct_absorption_at_1_per_μm_eV": 5.96, "onset_above_band_gap_eV": 0.66, "onset_of_direct_absorption_at_10_per_μm_eV": 6.46, "direct_absorption_at_589_nm_per_μm": 0, "efficiency_of_an_ideal_solar_cell_0.5_μm_thick_by_direct_absorption_percent": 0.0}, "ground_state": {"method": "r²SCAN", "program": "dft", "energy_above_hull_meV_per_atom": 0, "magnetic_order": "none"}, "notes_on_the_results": {"notes": ["Every transition is moved up by 1.01 eV, which makes the least direct gap 5.31 eV, as in HSE06. That is also its band gap.", "The transition across r²SCAN's least direct gap, at Γ, is forbidden or nearly so: its Kane energy 2|p|²/m is under 0.01 eV. The first transition at that point whose mean Kane energy is 1 eV or more lies 0.72 eV higher.", "Direct absorption that is under 1 per μm, but can still matter in a thick piece, begins at the least direct gap of 5.31 eV.", "Some polarisation reaches 1 per μm at 5.81 eV, and at 6.01 eV all of them do, a spread of 0.19 eV. By axis, it is first reached at 5.99 eV along a, 6.01 eV along b and 5.81 eV along c.", "Up to 12 eV, the mean ε₂, smoothed, has a peak of 5.3 at 10.8 eV.", "The onsets share the error of HSE06's gap. In our tests on crystals other than halides to which it gave 4 to 6 eV, HSE06 missed 14 measured band gaps by 0.4 eV on average, nearly always too narrow, and 28 edges of absorption by as much, either way."]}, "run_times": {"this_property": ["HSE06 single point with band energies (28 atoms, 12 k-points, bands at 1 k-point): 99 s on 16 vCPUs (Intel Xeon).", "r²SCAN single point with independent-particle optics, 2 runs (28 atoms, 48 k-points): 1.9 min (1 k-point for the optics, 110 empty bands) and 41 min (147 empty bands) on 4 vCPUs (Intel Xeon).", "Together these used 3.3 vCPU-hours."]}}